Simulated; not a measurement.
{"formula": "BiScS3", "space_group": "P2_1/m", "property": "point defect", "of": {"defect": "S vacancy", "site": ["S", "2e", 0.7262, 0.25, 0.9698]}, "method": {"name": "r²SCAN+rVV10 supercell at one k-point, searched from several starting structures in PBEsol, corrected for its size, and set against HSE06's band edges", "program": "VASP 6.6.1, with our DFT code for the band edges and the permittivity, and pydefect 0.10.1 for the correction", "known_error": "Seven anion vacancies' levels were 0.6 eV from measured ones on average; formation energies were 0.5 eV off for Schottky and Frenkel pairs, nearly all in halides, and a like calculation of neutral oxygen vacancies was 0.8 eV off."}, "notes": ["Charges from +2 to 0 were calculated, in a supercell of 50 atoms whose images lie 10.0 Å apart. There, at one mean-value k-point, away from Γ, VASP relaxed nine defect structures with PBEsol, and then, with r²SCAN+rVV10, the best at each charge that the defect held. A relaxation stops, often at its first step in the second functional, once it is predicted to gain under 4 meV more in the first or 8 meV in the second, and that gain is counted. One that runs out of steps may have up to 50 meV left. The size correction (after Kumagai and Oba) uses a static permittivity of 13 to 47 by axis. Of three sites it is on the one that is lowest at a charge of +2, by 0.47 and 0.52 eV in PBEsol. Its other charges were started only there, and on another site its levels may differ.", "The remaining notes are on the crystal's structure and ground state.", "Without spin–orbit coupling, the gap in r²SCAN+rVV10 of a compound of Pb, Bi or Po can be far wider than the real one, as it is in PbTe and Bi₂Te₃.", "With spin–orbit coupling a gap in r²SCAN+rVV10 is usually too narrow, so it needn't be nearer the real one than the gap without."], "caution": "Some of these results are doubtful; see the notes after them.", "structure": {"cell": {"a": 6.365, "b": 3.831, "c": 10.6, "beta": 103.85}, "sites": [["Bi", "2e", 0.1316, 0.25, 0.1599], ["Sc", "2e", 0.2622, 0.25, 0.5174], ["S", "2e", 0.5184, 0.25, 0.3557], ["S", "2e", 0.7262, 0.25, 0.9698], ["S", "2e", 0.9536, 0.25, 0.6301]], "relaxed_in": "r²SCAN+rVV10", "starting_structure": "a calculated one from the Alexandria database"}, "values": {"host_band_gap_eV": 1.81, "stable_charges": [2, 0], "further_charges_may_be_stable": true, "transition_levels": [{"charges": "+2/0", "above_valence_band_eV": 0.68, "below_conduction_band_eV": 1.13}], "formation_energy_with_fermi_level_at_valence_band_top_eV": {"+2": -0.56, "+1": 0.23, "0": 0.8}, "formation_energy_with_fermi_level_in_mid_gap_eV": 0.8, "growth_for_these_energies": {"favours_the_defect": "most", "chemical_potentials_from_elements_at_0_K_eV": {"S": -0.76}, "in_equilibrium_with": ["the phases into which the crystal would decompose, in its place", "elemental Bi", "solid Bi₂S₃ from the Materials Project"]}, "opposite_growth": {"chemical_potentials_from_elements_at_0_K_eV": {"S": 0.0}, "in_equilibrium_with": ["the phases into which the crystal would decompose, in its place", "elemental S"], "adds_to_formation_energy_eV": 0.76}, "capture_of_a_carrier": {"charge_before": 2, "captures": "electron", "zero_phonon_line_eV": 1.02, "relaxation_energy_eV": 0.4, "mean_phonon_energy_meV": 21, "huang_rhys_factor": 18.4, "classical_barrier_to_nonradiative_capture_eV": 0.25, "emission_peak_if_radiative_eV": 0.63, "emission_width_at_300_K_eV": 0.35}}, "ground_state": {"method": "r²SCAN+rVV10", "program": "our DFT code", "energy_above_hull_meV_per_atom": 50, "magnetic_order": "none"}, "notes_on_the_results": {"notes": ["Aligned by the mean electrostatic potential, HSE06's valence-band top lies 0.22 eV below r²SCAN+rVV10's, and its conduction-band bottom 0.24 eV above r²SCAN+rVV10's, whose gap is 1.35 eV with the supercell's settings. These values leave out spin–orbit coupling, which narrows the ground state's gap by 0.29 eV. Unless it is said below, a deep level stays put while those edges move, so its depth changes by that edge's shift.", "The level (+2/0) takes more than one electron at once (negative U), and there the charge +1 lies 0.11 eV higher.", "At a charge of +2, its 3 nearest Bi (at first 2.64 to 2.87 Å away) move about 0.2 Å outwards. At a charge of 0, its 3 nearest Bi (at first 2.64 to 2.87 Å away) move about 0.1 Å inwards.", "These energies put the crystal 50 meV per atom above its competing phases of other formulas, so it is taken as level with them, which narrows the chemical potentials' range or fixes them.", "At a charge of +2 the defect can capture an electron from the conduction-band bottom, which frees 1.02 eV. The atoms then move, by 5.7 amu^½ Å in mass-weighted distance, and give 0.40 eV to phonons, so the emission peaks at 0.63 eV. Of that relaxation, 0.09 eV is the correction for the cell's size, mostly for the ions' polarisation beyond it. The motion and its forces are only those within the cell. By the forces that set off that motion, the phonons' mean energy is 21 meV, and so the Huang–Rhys factor is 18. That makes the band 0.22 eV wide at half its height in the cold, and 0.35 eV at 300 K. The two states' parabolas cross 0.25 eV up, which is the classical barrier to capture without light. Any error in HSE06's gap passes into these energies. This capture is at the level (+2/+1), 0.79 eV above the valence-band top and 1.02 eV below the conduction-band bottom. That isn't among the levels above, since the state at a charge of +1 misses being stable by 0.11 eV where it comes nearest. In that state, with one unpaired electron and 49% of the atoms' spin on two Bi, its 3 nearest Bi (at first 2.64 to 2.87 Å away) move about 0.05 Å outwards. Stiff modes rule the phonons' mean energy, so the Huang–Rhys factor is a lower bound. In our tests in GaN, this method's emission peaks were 0.15 to 0.9 eV too low.", "No run was made at a negative charge, since the search stops where PBEsol shows no level of the defect's own for more electrons, so such a state isn't ruled out.", "With the Fermi level at the conduction-band bottom, Bi on S's site and a distant vacancy of Bi together cost 1.3 eV less, so there this vacancy may turn into such a pair.", "With the Fermi level less than 0.28 eV above the valence-band top its energy is below zero, so it would form until it had pushed the Fermi level back."]}, "run_times": {"this_property": ["Our DFT code, r²SCAN single point, 2 runs (10 atoms): 9 s (36 k-points) and 20 s (150 k-points) on 4 vCPUs (AMD EPYC).", "Our DFT code, r²SCAN single point with band energies (10 atoms, 36 k-points, bands at 101 k-points): 8 s on 16 vCPUs (AMD EPYC).", "Our DFT code, r²SCAN single point with band energies, 2 runs (10 atoms, 36 k-points): 10 s (bands at 24 k-points) and 13 s (bands at 10 k-points) on 4 vCPUs (AMD EPYC).", "Our DFT code, HSE06 single point with band energies (10 atoms, 60 k-points, bands at 1 k-point): 2.0 min on 16 vCPUs (AMD EPYC).", "Our DFT code, r²SCAN single point with band energies (10 atoms, 80 k-points, bands at 4 k-points): 11 s on 4 vCPUs (AMD EPYC).", "Our DFT code, r²SCAN DFPT Γ-point phonons, permittivity and Born charges with their ground state (10 atoms, 60 k-points, further k-points of its own for the field's response): 32 s on 16 vCPUs (AMD EPYC).", "pydefect, finite-size charge corrections, 10 runs: 2 to 3 s each on 4 vCPUs (AMD EPYC), summing to 26 s.", "Its runs, timed or not, include those on the perfect crystal, and any on an element, but not those behind its hull of competing phases."]}}